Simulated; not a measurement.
{"formula": "AgBiTeSe", "space_group": "P6_3mc", "property": "infrared spectrum", "method": {"name": "r²SCAN+rVV10, from the harmonic vibrations at Γ and the Born charges, with the response to a field in r²SCAN", "program": "dft", "known_error": "In our tests of r²SCAN on 200 measured infrared and Raman lines of 41 crystals, half of the frequencies were within 1.6% and nine in ten within 7%, soft ones worst, but no intensity was compared with a measurement."}, "notes": ["By symmetry, the optical modes are 4E2, seen in Raman spectra alone; 3A1 + 3E1, seen in both Raman and infrared spectra; and 4B1, seen in neither.", "Only a few kinds of bond are examined in naming a mode's motion, so it may also stretch others.", "The lines are at their harmonic, transverse frequencies. Stability away from Γ wasn't calculated. Intensities are areas, averaged over directions and for a mole of the formula as it's written. A relative one has the largest as 100, and is null where symmetry forbids the line. Brackets give the direction of the field that is absorbed. Only the main shares of the kinetic energy are given.", "r²SCAN can greatly overstate the polar distortion of a salt of Pb or Bi, and the frequencies and the static permittivity may then be well off.", "The remaining notes are on the crystal's structure and ground state.", "The ground state's two gaps alone don't show whether spin–orbit coupling has inverted the bands.", "r²SCAN+rVV10 puts Cu's and Ag's filled d levels too high, so such a compound's gap is typically 0.6 to 1.1 eV too narrow, and can close.", "With spin–orbit coupling a gap in r²SCAN+rVV10 is usually too narrow, unless the bands are inverted, so it needn't be nearer the real one than the gap without."], "caution": "Some of these results are doubtful; see the notes after them.", "structure": {"cell": {"a": 4.369, "c": 14.462}, "sites": [["Ag", "2a", 0, 0, 0], ["Bi", "2b", "1/3", "2/3", 0.2229], ["Te", "2b", "1/3", "2/3", 0.5858], ["Se", "2a", 0, 0, 0.3213]], "relaxed_in": "r²SCAN+rVV10", "starting_structure": "a calculated one from the Alexandria database"}, "values": {"infrared_active_lines": 6, "strongest_line_cm-1": 83, "its_intensity_km_per_mol": 990, "total_intensity_km_per_mol": 1489, "highest_polar_longitudinal_frequency_cm-1": 189, "lines": [{"frequency_cm-1": 0, "symmetry": "E2", "relative_intensity": null, "raman_active": true, "kinetic_energy": "Bi 53%, Ag 21%"}, {"frequency_cm-1": 55, "symmetry": "E1 (⊥ c)", "relative_intensity": 33, "raman_active": true, "kinetic_energy": "Bi 50%, Ag 29%, Te 21%"}, {"frequency_cm-1": 60, "symmetry": "E2", "relative_intensity": null, "raman_active": true, "kinetic_energy": "Ag 42%, Bi 36%, Te 21%"}, {"frequency_cm-1": 61, "symmetry": "B1", "relative_intensity": null, "raman_active": false, "kinetic_energy": "Bi 62%, Te 24%"}, {"frequency_cm-1": 83, "symmetry": "B1", "relative_intensity": null, "raman_active": false, "kinetic_energy": "Ag 67%, Te 22%"}, {"frequency_cm-1": 83, "symmetry": "E1 (⊥ c)", "relative_intensity": 100, "raman_active": true, "kinetic_energy": "Ag 39%, Se 38%, Te 17%"}, {"frequency_cm-1": 93, "symmetry": "E2", "relative_intensity": null, "raman_active": true, "kinetic_energy": "Se 34%, Te 33%, Ag 27%"}, {"frequency_cm-1": 106, "symmetry": "A1 (∥ c)", "relative_intensity": 2, "raman_active": true, "kinetic_energy": "Ag 65%, Te 22%"}, {"frequency_cm-1": 121, "symmetry": "A1 (∥ c)", "relative_intensity": 3, "raman_active": true, "kinetic_energy": "Te 53%, Bi 44%"}, {"frequency_cm-1": 129, "symmetry": "B1", "relative_intensity": null, "raman_active": false, "kinetic_energy": "Te 55%, Bi 30%, Ag 15%"}, {"frequency_cm-1": 130, "symmetry": "E2", "relative_intensity": null, "raman_active": true, "kinetic_energy": "Se 53%, Te 31%"}, {"frequency_cm-1": 133, "symmetry": "E1 (⊥ c)", "relative_intensity": 7, "raman_active": true, "kinetic_energy": "Se 47%, Te 38%"}, {"frequency_cm-1": 183, "symmetry": "A1 (∥ c)", "relative_intensity": 5, "raman_active": true, "kinetic_energy": "Se 82%", "motion": "stretches Ag–Se"}, {"frequency_cm-1": 191, "symmetry": "B1", "relative_intensity": null, "raman_active": false, "kinetic_energy": "Se 77%", "motion": "stretches Ag–Se"}]}, "ground_state": {"method": "r²SCAN+rVV10", "program": "dft", "energy_above_hull_meV_per_atom": 42, "magnetic_order": "none"}, "notes_on_the_results": {"notes": ["The Born charges, as means over directions and each element's atoms, are 1.66 for Ag, 5.48 for Bi, −3.36 for Te and −3.78 for Se. A line's dipole needn't follow from the mean Born charges, since their principal values run from 1.84 to 7.30 for Bi, from −4.08 to −1.93 for Te and from −4.87 to −1.62 for Se.", "The lowest vibration at Γ, at 0 cm⁻¹, is too near zero to tell whether the crystal would distort.", "The stiffness against its softest strain is too small, or too uncertain, to tell whether the structure is mechanically stable.", "Spin–orbit coupling more than halves the gap in r²SCAN+rVV10, so these values, which leave it out, may be far off."]}, "run_times": {"this_property": ["r²SCAN+rVV10 finite-difference Γ-point phonons with their ground state (8 atoms, 147 k-points): 26 s on 16 vCPUs (AMD EPYC).", "r²SCAN DFPT permittivity and Born charges with their ground state (8 atoms, 147 k-points, 363-point k-mesh for the density and further k-points of its own for the field's response): 77 s on 16 vCPUs (Intel Xeon).", "Together these used 27 vCPU-minutes."]}}